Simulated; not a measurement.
{"formula": "La2O2S", "space_group": "P-3m1", "property": "electric field gradients and quadrupole couplings", "method": {"name": "r²SCAN", "program": "dft", "known_error": "In our tests on 74 crystals, 83 quadrupole couplings of various elements lay typically 10% from the measured ones, and within 25% four times in five, though small ones can be far off."}, "notes": ["The gradients are for atoms at rest. Vzz is the tensor's principal value of largest size. A coupling is the size of eQVzz/h, for the isotope's tabulated quadrupole moment Q (Stone, IAEA, INDC(NDS)-0833, 2021).", "The remaining notes are on the crystal's structure and ground state.", "The gap in r²SCAN is typically 20 to 30% too narrow, by our tests."], "structure": {"cell": {"a": 4.059, "c": 6.962}, "sites": [["La", "2d", "1/3", "2/3", 0.2807], ["O", "2d", "1/3", "2/3", 0.6277], ["S", "1a", 0, 0, 0]], "relaxed_in": "r²SCAN", "starting_structure": "a measured one from the Crystallography Open Database"}, "values": {"sites": {"La": {"Vzz_1e21_V_per_m2": -0.081, "asymmetry": 0.0, "Vzz_axis": "along c (towards a neighbouring O)", "isotope": "139La", "quadrupole_coupling_size_MHz": 0.405, "highest_NQR_line_MHz": 0.087}, "O": {"Vzz_1e21_V_per_m2": -1.05, "asymmetry": 0.0, "isotope": "17O", "quadrupole_coupling_size_MHz": 0.648, "highest_NQR_line_MHz": 0.194}, "S": {"Vzz_1e21_V_per_m2": 1.16, "asymmetry": 0.0, "isotope": "33S", "quadrupole_coupling_size_MHz": 1.95, "highest_NQR_line_MHz": 0.975}}}, "ground_state": {"method": "r²SCAN", "program": "dft", "energy_above_hull_meV_per_atom": 0, "magnetic_order": "none"}, "run_times": {"this_property": ["r²SCAN single point with electric field gradients (5 atoms, 450 k-points): 4 s on 4 vCPUs (AMD EPYC)."]}}